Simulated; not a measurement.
{"formula": "V4Ga3Al2", "space_group": "C2/m", "property": "relaxed structure and formation energy", "method": {"name": "r²SCAN", "program": "dft", "known_error": "On magnetic metals in our tests, it missed measured formation enthalpies by 0.08 eV per atom and volumes by 2% on average. Its competing phases and elements may have used any of our builds. Put on one zero, their energies agreed within 0.13 meV per atom in nine of ten, but about one magnetic run in fifty ended in another state."}, "notes": ["A learned potential took the relaxation's first steps, and DFT finished it. No distortion of lower symmetry was looked for, except any that an order of spins or orbitals brings, so the crystal may be unstable against one.", "In our tests the cohesive energies of 22 transition metals missed by 0.4 eV per atom on average, and a compound carries its elements' errors in proportion.", "The states at the Fermi level are averaged over about 0.1 eV.", "A label such as V1 counts that element's sites, in the structure's order.", "The formation energy is relative to bcc V, α-Ga and fcc Al.", "Our list of phases has no other structure of this formula, so none was compared.", "r²SCAN's large moments on V made several metals' volumes over 5% too large in our tests."], "caution": "Some of these results are doubtful; see the notes after them.", "structure": {"cell": {"a": 9.19, "b": 3.433, "c": 8.661, "beta": 107.4}, "sites": [["V", "4i", 0.0006, 0, 0.6777], ["V", "4i", 0.3335, 0, 0.1154], ["Ga", "2a", 0, 0, 0], ["Ga", "4i", 0.341, 0, 0.4468], ["Al", "4i", 0.3325, 0, 0.7786]], "relaxed_in": "r²SCAN", "before_relaxation": {"source": "a calculated one from the Alexandria database", "space_group": "C2/m", "cell": {"a": 9.23, "b": 3.453, "c": 8.539, "beta": 108.69}, "sites": [["V", "4i", 0.0039, 0, 0.6721], ["V", "4i", 0.3355, 0, 0.1175], ["Ga", "2a", 0, 0, 0], ["Ga", "4i", 0.3385, 0, 0.4421], ["Al", "4i", 0.3352, 0, 0.7786]]}}, "values": {"formation_energy_eV_per_atom": -0.247, "energy_above_hull_meV_per_atom": 77, "cohesive_energy_eV_per_atom": 4.07, "band_gap_eV": 0.0, "states_at_fermi_level_per_eV_per_atom": 0.29, "unenhanced_sommerfeld_coefficient_mJ_per_K2_per_mol_of_atoms": 0.69, "density_g_per_cm3": 5.95, "volume_Å3_per_atom": 14.49, "magnetic_order": "antiferromagnetic", "kind_of_order_is_decided_in_this_method": true, "net_moment_μB_per_formula_unit": 0.0, "dimensions_of_bonding": 3, "is_polar": false, "nearest_neighbours_Å": {"V–V": 2.62, "V–Al": 2.63, "V–Ga": 2.68}, "neighbours": {"V1": "3 V (2 at 2.62 and 1 at 3.08 Å), 3 Al (2 at 2.63 and 1 at 2.91 Å) and 6 Ga at 2.68 to 3.00 Å", "V2": "4 V (2 at 2.62 and 2 at 2.73 Å), 4 Al (2 at 2.64, 1 at 2.91 and 1 at 2.93 Å) and 4 Ga (2 at 2.68, 1 at 2.85 and 1 at 2.93 Å) [cuboctahedron]", "Ga1": "8 V (4 at 2.68, 2 at 2.79 and 2 at 2.93 Å) and 4 Al at 2.69 Å [cuboctahedron]", "Ga2": "6 V at 2.68 to 3.00 Å, 3 Al (2 at 2.73 and 1 at 2.90 Å) and 3 Ga (2 at 2.74 and 1 at 2.79 Å)", "Al": "7 V at 2.63 to 2.93 Å and 5 Ga (2 at 2.69, 2 at 2.73 and 1 at 2.90 Å) [cuboctahedron]"}, "shortest_distances_of_other_pairs_Å": {"Al–Al": 3.43}, "lowest_mixture_of_other_formulas": [{"formula": "VAl", "space_group": "P2_1/m", "share_of_atoms": 0.444, "formation_energy_eV_per_atom": -0.351, "structure_is_from": "OQMD"}, {"formula": "VGa", "space_group": "P4/mmm", "share_of_atoms": 0.296, "formation_energy_eV_per_atom": -0.301, "structure_is_by_analogy": true}, {"formula": "V2Ga5", "space_group": "P4/mbm", "share_of_atoms": 0.259, "formation_energy_eV_per_atom": -0.305, "structure_is_from": "the Materials Project"}], "energy_above_that_mixture_meV_per_atom": 77}, "notes_on_the_results": {"notes": ["The hull is built from a list of measured and predicted phases of these elements, in the same method. Most of those were relaxed by a learned potential and then loosely by DFT, which in a few left the potential's cell as it was. Where a further search of such a phase's structure and magnetic order ended lower and lowers the hull, that result counts.", "Only some starts reach its moments, and DFT often gives such a metal moments that the real one lacks, so this one's may not be real.", "Its electrons could fill whole bands, but these overlap the next by at least 0.94 eV."]}, "run_times": {"relaxation_and_ground_state": ["The learned potential PET-OMat, first guess at the structure, which DFT may not use (9 atoms): 11 s on 4 vCPUs (AMD EPYC).", "r²SCAN single point, 11 runs (9 atoms): from 9 s (240 k-points, light settings) to 35 s (240 k-points, spin-polarised, light settings) on 4 vCPUs (AMD EPYC), summing to 3.6 min.", "r²SCAN single point, 17 runs: from 10 s (9 atoms, 675 k-points) to 37 s (9 atoms, 960 k-points, spin-polarised) on 16 vCPUs (AMD EPYC), summing to 5.8 min.", "r²SCAN relaxation, 6 runs: from 14 s (9 atoms, 288 k-points, 9 steps) to 46 s (18 atoms, 192 k-points, spin-polarised, 8 steps) on 16 vCPUs (AMD EPYC), summing to 3.1 min.", "r²SCAN single point, 2 runs (9 atoms, spin-polarised): 71 s (240 k-points, light settings) and 2.3 min (80 k-points) on 4 vCPUs (AMD EPYC).", "r²SCAN single point, 2 runs (9 atoms, 288 k-points, spin-polarised, light settings): 26 to 29 s each on 16 vCPUs (AMD EPYC).", "r²SCAN single point with band energies (18 atoms, 480 k-points, bands at 270 k-points, spin-polarised): 76 s on 16 vCPUs (AMD EPYC).", "Together these used 3.4 vCPU-hours."]}}